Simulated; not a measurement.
{"formula": "Cu3Ag", "space_group": "Pm-3m", "property": "dilute substitutional solute", "of": {"solute": "La"}, "method": {"name": "r²SCAN supercell, relaxed in a fixed cell and corrected for its strain", "program": "dft", "known_error": "In pure non-magnetic metals, plain r²SCAN missed 22 measured heats of solution by 0.13 eV on average and up to 0.5, 32 changes of volume by 0.6 Å³ and up to 3.8, with transition metals' the worst, and 18 bindings with a vacancy by 0.07 eV and up to 0.2, and all three heats at saturation were 0.3 to 0.7 eV too high; no compound was checked."}, "notes": ["One atom of La took the place of one of Ag or Cu in a supercell of 64 atoms that repeats every 10.5 Å, and the atoms were relaxed in the fixed cell. Each of two unlike sites was calculated.", "No site between the atoms was calculated. Each relaxation kept its starting symmetry, so a lower form with less would have been missed. Zero-point motion and the entropy of vibrations are left out."], "caution": "Some of these results are doubtful; see the notes after them.", "structure": {"cell": {"a": 3.727}, "sites": [["Cu", "3c", 0, 0.5, 0.5], ["Ag", "1a", 0, 0, 0]], "relaxed_in": "r²SCAN", "starting_structure": "an ordered model of a disordered alloy, made by putting other elements into a structure from the Materials Project or the Crystallography Open Database and relaxing it with the learned potential PET-OMat"}, "values": {"replaces": "Ag", "heat_of_solution_from_its_element_eV": 1.1, "chemical_potential_of_the_replaced_atom_for_that_heat_from_its_element_eV": 0.0, "heat_of_solution_at_saturation_eV": 2.27, "change_of_volume_Å3_per_solute_atom": 16.7}, "ground_state": {"method": "r²SCAN", "program": "dft", "energy_above_hull_meV_per_atom": 101, "magnetic_order": "none"}, "notes_on_the_results": {"notes": ["Its heat of solution on Ag is 1.10 eV, counted from double hcp La (space group P6_3/mmc). That is for the growth of the host that favours the solute most, with a chemical potential, counted from the element at 0 K, of 0.00 eV for Ag, in equilibrium with elemental Cu. It would be 1.36 eV on Cu, in the growth that favours each. At saturation the heat on Ag is 2.27 eV, with chemical potentials, counted from the elements at 0 K, of −1.18 eV for La and 0.00 eV for Ag, in equilibrium with elemental Cu and solid La₁₄Ag₅₁ from the Materials Project. The higher that is, the less dissolves. The host lies 101 meV per atom above its competing phases, which set the chemical potentials. Its own atoms' are on average that much higher, and one element's may be several times that, which would shift the heats.", "Relaxing moves the nearest atoms: 12 Cu by 0.12 Å outwards on average. By the cell's stress and the host's bulk modulus, each atom of La would swell the crystal by 16.7 Å³, or 129% of a mean atom's volume. For the fixed cell's strain, 0.10 eV has been taken off its energy there. For so large a misfit, larger cells changed the heats by up to 0.2 eV in our tests. No moment was put on the solute.", "The remaining notes are on the crystal's structure and ground state.", "Another structure of this formula, one from OQMD in space group P4/nmm, lies 43 meV per atom below the crystal."]}, "run_times": {"this_property": ["Choice of a supercell: 3 s on 16 vCPUs (AMD EPYC).", "r²SCAN single point, 3 runs (4 atoms, 3,456 k-points): 8 to 23 s each on 4 vCPUs (AMD EPYC), summing to 40 s.", "r²SCAN single point, 4 runs (64 atoms): from 28 s (3×3×3 k-mesh, spin-polarised) to 1.8 min (6×6×6 k-mesh) on 16 vCPUs (AMD EPYC), summing to 4.0 min.", "r²SCAN relaxation in a fixed cell, 4 runs (64 atoms, 3×3×3 k-mesh): from 16 s (4 steps) to 57 s (6 steps) on 16 vCPUs (AMD EPYC), summing to 2.5 min.", "Together these used 1.8 vCPU-hours.", "Its runs, timed or not, include those on the perfect crystal, but not any shared ones behind its elements' energies and its competing phases."]}}